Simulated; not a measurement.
{"formula": "Sc2Te3", "space_group": "Fddd", "property": "self-trapping of a carrier as a small polaron", "of": {"carrier": "electron"}, "method": {"name": "r²SCAN+rVV10 supercell at one k-point, searched from several distortions in PBEsol, with the carrier's self-interaction avoided by taking its energy from an orbital of the distorted, neutral cell and its forces from a run with a twentieth of it", "program": "VASP 6.6.1, with our DFT code for the permittivities", "known_error": "In 34 cases in oxides and halides, of which only three were free holes, it agreed with measurement on whether a carrier traps itself."}, "notes": ["A starting distortion around a single atom was calculated for Sc, and for no other element.", "The values leave out spin–orbit coupling.", "The remaining notes are on the crystal's structure and ground state.", "With spin–orbit coupling a gap in r²SCAN+rVV10 is usually too narrow, so it needn't be nearer the real one than the gap without."], "caution": "Some of these results are doubtful; see the notes after them.", "values": {"trapping_energy_eV": 0.0}, "structure": {"origin_choice": 2, "cell": {"a": 8.255, "b": 11.661, "c": 24.681}, "sites": [["Sc", "16g", 0.125, 0.125, 0.0428], ["Sc", "16g", 0.125, 0.125, 0.3746], ["Te", "16e", 0.378, 0.125, 0.125], ["Te", "32h", 0.1247, 0.3749, 0.5419]], "relaxed_in": "r²SCAN+rVV10", "starting_structure": "a measured one from the Crystallography Open Database"}, "ground_state": {"method": "r²SCAN+rVV10", "program": "our DFT code", "energy_above_hull_meV_per_atom": 0, "magnetic_order": "none"}, "notes_on_the_results": {"notes": ["The supercell has 60 atoms, and its images lie 11.7 Å apart. In that cell, at one mean-value k-point, away from Γ, VASP relaxed three starting distortions with PBEsol, in which none bound the electron, and then the likeliest of them with r²SCAN+rVV10. In r²SCAN+rVV10, at that k-point, the undistorted cell's lowest empty orbital is 89% on Sc and 11% on Te, counting only what lies within spheres about the atoms, which would miss much of it if it is s-like.", "No self-trapped electron was found. From the likeliest starting structure it spread too far to count as localised in both functionals, even when the forces that it exerts on the atoms were artificially increased. So the trapping energy is given as 0. A large polaron, wider than the cell, isn't ruled out.", "Another form of this crystal is 1 meV per atom lower, so this one may be unstable to a distortion that this supercell can't hold.", "The remaining notes are on the crystal's structure and ground state.", "In r²SCAN+rVV10, a gap as narrow as this crystal's is often half the real one, or less."]}, "run_times": {"this_property": ["Our DFT code, r²SCAN single point (20 atoms, 25 k-points): 12 s on 4 vCPUs (AMD EPYC).", "Our DFT code, r²SCAN single point (20 atoms, 96 k-points): 12 s on 16 vCPUs (AMD EPYC).", "Our DFT code, r²SCAN single point with band energies, 2 runs (20 atoms, 48 k-points): 14 s (bands at 18 k-points) and 26 s (bands at 63 k-points) on 16 vCPUs (AMD EPYC).", "Our DFT code, r²SCAN DFPT permittivity and Born charges with their ground state (20 atoms, 15 k-points): 76 s on one H100 GPU.", "Our DFT code, r²SCAN DFPT Γ-point phonons with their ground state (20 atoms, 15 k-points): 39 min on 16 vCPUs (AMD EPYC)."]}}